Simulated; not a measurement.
{"series": "CH3CH*, on the clean faces of conductors", "what_changes": "the face", "about": "These values are gathered from the members' own records, and the series may have further members that aren't given here. A pair of members is compared in the methods that have both. The methods disagree on it if two put it in opposite orders, each by more than any stated margin, and it's otherwise too close to tell if one is within that margin. Signs are counted likewise. A percentage is null where the mean size is within the margin. Agreement between methods doesn't show that they're right.", "quantities": [{"quantity": "the energy of 2 CH4(g) → CH3CH* + 2 H2(g), in eV", "methods_and_checks": ["Plane-wave PAW DFT. rev-vdW-DF2 made the structures and vibrations, from starts that learned potentials proposed, and r²SCAN+rVV10, optB88-vdW and RPBE are single points on those structures. optB88-vdW is close kin to rev-vdW-DF2, so their agreement shows little, and RPBE has no dispersion, so it binds large fragments too weakly. A star marks what is adsorbed. Each fragment is alone in its cell on a clean face, where a film that grows is crowded and rough. Energies are electronic, with no zero-point energy unless they say so. Against 9 binding energies of H, O and small molecules on Ru, Rh and Ir, derived from measurements, the mean absolute error was 0.33 eV (29% of the mean size) in rev-vdW-DF2, 0.49 (43%) in r²SCAN+rVV10, 0.33 (29%) in optB88-vdW and 0.29 (25%) in RPBE. In rev-vdW-DF2, all of them were too strong. RPBE's error is mostly that of NH₃ and two alkanes, which it binds too weakly or not at all. In rev-vdW-DF2, 7 differences between them of over 0.2 eV (0.61 on average) were 25% off, and 100% had the right sign. So rev-vdW-DF2 missed our pass mark (0.2 eV and 25%, with differences under 50% off and 85% right in sign). Trends between faces are barely tested. No measured case had a halogen, a precursor or a large ligand, or was on Mo or a compound."], "members": [{"member": "Al₃Sc(111)", "rev-vdW-DF2": 1.02, "r²SCAN+rVV10": 1.1, "optB88-vdW": 1.0, "RPBE": 1.78}, {"member": "Al₃Ti(110)", "rev-vdW-DF2": 1.57, "r²SCAN+rVV10": 1.78, "optB88-vdW": 1.51, "RPBE": 2.25}, {"member": "C49-TiSi₂(021)", "rev-vdW-DF2": 1.28, "r²SCAN+rVV10": 1.41, "optB88-vdW": 1.25, "RPBE": 1.98}, {"member": "C54-TiSi₂(111)", "rev-vdW-DF2": 1.49, "r²SCAN+rVV10": 1.68, "optB88-vdW": 1.49, "RPBE": 2.21}, {"member": "C54-TiSi₂(131)", "rev-vdW-DF2": 0.77, "r²SCAN+rVV10": 0.87, "optB88-vdW": 0.79, "RPBE": 1.63}, {"member": "Co(0001)", "rev-vdW-DF2": 1.37, "r²SCAN+rVV10": 1.69, "optB88-vdW": 1.43, "RPBE": 2.22}, {"member": "CoAl(110)", "rev-vdW-DF2": 1.23, "r²SCAN+rVV10": 1.2, "optB88-vdW": 1.35, "RPBE": 1.98}, {"member": "CoSi(100)", "rev-vdW-DF2": 1.28, "r²SCAN+rVV10": 1.29, "optB88-vdW": 1.32, "RPBE": 2.06}, {"member": "CoSi₂(110)", "rev-vdW-DF2": 0.97, "r²SCAN+rVV10": 1.03, "optB88-vdW": 0.93, "RPBE": 1.65}, {"member": "CoSi₂(111)", "rev-vdW-DF2": 1.37, "r²SCAN+rVV10": 1.42, "optB88-vdW": 1.38, "RPBE": 2.05}, {"member": "CsCl-type RuSi(110)", "rev-vdW-DF2": 1.83, "r²SCAN+rVV10": 1.96, "optB88-vdW": 1.88, "RPBE": 2.68}, {"member": "Cu(111)", "rev-vdW-DF2": 2.47, "r²SCAN+rVV10": 2.46, "optB88-vdW": 2.48, "RPBE": 3.19}, {"member": "D0₂₃-ZrAl₃(110)", "rev-vdW-DF2": 1.11, "r²SCAN+rVV10": 1.29, "optB88-vdW": 1.04, "RPBE": 1.67}, {"member": "HfN(100)", "rev-vdW-DF2": 1.85, "r²SCAN+rVV10": 1.72, "optB88-vdW": 1.68, "RPBE": 2.4}, {"member": "HfSi(210)", "rev-vdW-DF2": 0.99, "r²SCAN+rVV10": 1.11, "optB88-vdW": 1.02, "RPBE": 1.86}, {"member": "Ir(100)", "rev-vdW-DF2": 0.77, "r²SCAN+rVV10": 0.79, "optB88-vdW": 0.79, "RPBE": 1.55}, {"member": "Ir(111)", "rev-vdW-DF2": 1.12, "r²SCAN+rVV10": 1.15, "optB88-vdW": 1.15, "RPBE": 1.94}, {"member": "Ir(211)", "rev-vdW-DF2": 0.53, "r²SCAN+rVV10": 0.56, "optB88-vdW": 0.55, "RPBE": 1.16}, {"member": "IrSi(011)", "rev-vdW-DF2": 1.23, "r²SCAN+rVV10": 1.2, "optB88-vdW": 1.32, "RPBE": 1.96}, {"member": "MnP-type RhSi(011)", "rev-vdW-DF2": 1.43, "r²SCAN+rVV10": 1.55, "optB88-vdW": 1.43, "RPBE": 2.11}, {"member": "Mo(110)", "rev-vdW-DF2": 0.76, "r²SCAN+rVV10": 0.81, "optB88-vdW": 0.84, "RPBE": 1.62}, {"member": "Mo(111)", "rev-vdW-DF2": 1.15, "r²SCAN+rVV10": 1.25, "optB88-vdW": 1.15, "RPBE": 1.85}, {"member": "Mo(321)", "rev-vdW-DF2": 0.89, "r²SCAN+rVV10": 0.9, "optB88-vdW": 0.98, "RPBE": 1.72}, {"member": "Mo₃Si(110)", "rev-vdW-DF2": 1.47, "r²SCAN+rVV10": 1.66, "optB88-vdW": 1.46, "RPBE": 2.15}, {"member": "Mo₅Si₃(110)", "rev-vdW-DF2": 1.18, "r²SCAN+rVV10": 1.27, "optB88-vdW": 1.16, "RPBE": 1.74}, {"member": "NbSi₂(10-12)", "rev-vdW-DF2": 1.09, "r²SCAN+rVV10": 1.19, "optB88-vdW": 1.08, "RPBE": 1.84}, {"member": "Ni(111)", "rev-vdW-DF2": 1.34, "r²SCAN+rVV10": 1.5, "optB88-vdW": 1.39, "RPBE": 2.16}, {"member": "NiAl(100)", "rev-vdW-DF2": 0.79, "r²SCAN+rVV10": 0.96, "optB88-vdW": 0.71, "RPBE": 1.37}, {"member": "NiAl(110)", "rev-vdW-DF2": 2.15, "r²SCAN+rVV10": 2.23, "optB88-vdW": 2.16, "RPBE": 2.89}, {"member": "NiSi₂(111)", "rev-vdW-DF2": 1.68, "r²SCAN+rVV10": 1.83, "optB88-vdW": 1.65, "RPBE": 2.36}, {"member": "Ni₂Al₃(10-11)", "rev-vdW-DF2": 0.91, "r²SCAN+rVV10": 1.09, "optB88-vdW": 0.83, "RPBE": 1.41}, {"member": "Pt(111)", "rev-vdW-DF2": 1.14, "r²SCAN+rVV10": 1.14, "optB88-vdW": 1.16, "RPBE": 1.95}, {"member": "PtSi(011)", "rev-vdW-DF2": 1.48, "r²SCAN+rVV10": 1.53, "optB88-vdW": 1.48, "RPBE": 2.16}, {"member": "Rh(100)", "rev-vdW-DF2": 1.03, "r²SCAN+rVV10": 1.01, "optB88-vdW": 1.12, "RPBE": 1.87}, {"member": "Rh(111)", "note": "In DFT 3 of its 4 starts didn't stay whole, and the lowest of those became CH3C* + H*, so this minimum may be a high and short-lived one, whose energy is no guide to how strongly the face binds it.", "rev-vdW-DF2": 1.1, "r²SCAN+rVV10": 1.12, "optB88-vdW": 1.18, "RPBE": 1.91}, {"member": "Rh(211)", "rev-vdW-DF2": 0.95, "r²SCAN+rVV10": 1.01, "optB88-vdW": 0.94, "RPBE": 1.63}, {"member": "RhAl(110)", "rev-vdW-DF2": 1.85, "r²SCAN+rVV10": 2.0, "optB88-vdW": 1.9, "RPBE": 2.56}, {"member": "Ru(0001)", "rev-vdW-DF2": 0.91, "r²SCAN+rVV10": 0.95, "optB88-vdW": 1.0, "RPBE": 1.72}, {"member": "Ru(10-11)", "note": "In DFT 2 of its 5 starts didn't stay whole, and the lowest of those became CH3C* + H*, so this minimum may be a high and short-lived one, whose energy is no guide to how strongly the face binds it.", "rev-vdW-DF2": 0.69, "r²SCAN+rVV10": 0.72, "optB88-vdW": 0.79, "RPBE": 1.46}, {"member": "Ru(10-15)", "rev-vdW-DF2": 0.89, "r²SCAN+rVV10": 0.93, "optB88-vdW": 0.89, "RPBE": 1.58}, {"member": "RuAl(100)", "rev-vdW-DF2": 1.77, "r²SCAN+rVV10": 2.16, "optB88-vdW": 1.67, "RPBE": 2.28}, {"member": "RuAl(110)", "note": "In DFT 1 of its 4 starts didn't stay whole, and the lowest of those became CH3C* + H*, so this minimum may be a high and short-lived one, whose energy is no guide to how strongly the face binds it.", "rev-vdW-DF2": 1.14, "r²SCAN+rVV10": 1.13, "optB88-vdW": 1.24, "RPBE": 1.97}, {"member": "ScSi(010)", "rev-vdW-DF2": 1.92, "r²SCAN+rVV10": 2.12, "optB88-vdW": 1.88, "RPBE": 2.58}, {"member": "TaSi₂(10-12)", "rev-vdW-DF2": 1.19, "r²SCAN+rVV10": 1.32, "optB88-vdW": 1.16, "RPBE": 1.87}, {"member": "TiN(100)", "rev-vdW-DF2": 2.39, "r²SCAN+rVV10": 2.53, "optB88-vdW": 2.38, "RPBE": 3.24}, {"member": "TiSi(210)", "rev-vdW-DF2": 1.02, "r²SCAN+rVV10": 1.18, "optB88-vdW": 1.06, "RPBE": 1.91}, {"member": "Ti₅Si₃(0001)", "note": "It has no spin in r²SCAN+rVV10, which would make the slab a stronger magnet. Its energy includes rev-vdW-DF2's change with spin less the clean slab's, of -0.02 eV. It had the program's warning on its electronic state: unconfirmed state.", "rev-vdW-DF2": 0.39, "r²SCAN+rVV10": 0.52, "optB88-vdW": 0.45, "RPBE": 1.36}, {"member": "W(110)", "rev-vdW-DF2": 0.64, "r²SCAN+rVV10": 0.59, "optB88-vdW": 0.75, "RPBE": 1.48}, {"member": "ZrSi₂(021)", "rev-vdW-DF2": 1.18, "r²SCAN+rVV10": 1.29, "optB88-vdW": 1.15, "RPBE": 1.86}, {"member": "hexagonal MoSi₂(10-11)", "rev-vdW-DF2": 0.97, "r²SCAN+rVV10": 1.03, "optB88-vdW": 0.96, "RPBE": 1.55}, {"member": "tetragonal MoSi₂(110)", "rev-vdW-DF2": 1.16, "r²SCAN+rVV10": 1.29, "optB88-vdW": 1.2, "RPBE": 1.94}, {"member": "tetragonal MoSi₂(112)", "rev-vdW-DF2": 1.16, "r²SCAN+rVV10": 1.25, "optB88-vdW": 1.14, "RPBE": 1.84}, {"member": "tetragonal WSi₂(112)", "note": "It moves distant atoms of the slab by up to 0.41 Å, so its energy may include a change of the face itself.", "rev-vdW-DF2": 1.11, "r²SCAN+rVV10": 1.19, "optB88-vdW": 1.11, "RPBE": 1.8}, {"member": "β-Mo₂N(001)", "rev-vdW-DF2": 1.08, "r²SCAN+rVV10": 1.2, "optB88-vdW": 1.16, "RPBE": 2.04}, {"member": "γ-TiAl(110)", "rev-vdW-DF2": 1.27, "r²SCAN+rVV10": 1.41, "optB88-vdW": 1.29, "RPBE": 2.09}, {"member": "δ-Ni₂Si(100)", "rev-vdW-DF2": 1.52, "r²SCAN+rVV10": 1.65, "optB88-vdW": 1.49, "RPBE": 2.23}, {"member": "ε-TaN(10-11)", "rev-vdW-DF2": 0.56, "r²SCAN+rVV10": 0.59, "optB88-vdW": 0.53, "RPBE": 1.33}, {"member": "η₂-CuAl(001)", "rev-vdW-DF2": 1.37, "r²SCAN+rVV10": 1.69, "optB88-vdW": 1.24, "RPBE": 1.97}, {"member": "θ-CuAl₂(001)", "rev-vdW-DF2": 1.03, "r²SCAN+rVV10": 1.06, "optB88-vdW": 0.96, "RPBE": 1.6}, {"member": "θ-CuAl₂(101)", "rev-vdW-DF2": 1.75, "r²SCAN+rVV10": 1.84, "optB88-vdW": 1.72, "RPBE": 2.37}], "agreement": {"margin": 0.05, "all methods but RPBE": {"on_each_member's_sign": {"agree": 60, "disagree": 0}, "on_each_pair's_order": {"agree": 1463, "disagree": 66, "too_close_to_tell": 241}}, "all methods": {"on_each_member's_sign": {"agree": 60, "disagree": 0}, "on_each_pair's_order": {"agree": 1393, "disagree": 123, "too_close_to_tell": 254}}, "r²SCAN+rVV10 against rev-vdW-DF2": {"on_each_member's_sign": {"agree": 60, "disagree": 0}, "on_each_pair's_order": {"agree": 1536, "disagree": 22, "too_close_to_tell": 212}, "mean_difference": 0.0942, "mean_absolute_difference_as_percent_of_the_mean_size": 8.4, "mean_absolute_difference_in_changes_between_members_as_percent_of_their_mean_size": 21.2}, "optB88-vdW against rev-vdW-DF2": {"on_each_member's_sign": {"agree": 60, "disagree": 0}, "on_each_pair's_order": {"agree": 1546, "disagree": 6, "too_close_to_tell": 218}, "mean_difference": 0.0075, "mean_absolute_difference_as_percent_of_the_mean_size": 3.8, "mean_absolute_difference_in_changes_between_members_as_percent_of_their_mean_size": 14.3}, "RPBE against rev-vdW-DF2": {"on_each_member's_sign": {"agree": 60, "disagree": 0}, "on_each_pair's_order": {"agree": 1478, "disagree": 55, "too_close_to_tell": 237}, "mean_difference": 0.731, "mean_absolute_difference_as_percent_of_the_mean_size": 59.4, "mean_absolute_difference_in_changes_between_members_as_percent_of_their_mean_size": 25.9}}}]}